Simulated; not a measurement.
{"formula": "AmI3O9", "space_group": "P2_1/c", "property": "magnetic ground state among collinear orders", "method": {"name": "r²SCAN", "program": "dft", "known_error": "On compounds of Ce, Yb and the actinides in our tests, it told rightly whether a magnet has a net moment or is an antiferromagnet in 29 of 41, and gave moments to 30 of 43 that have no magnetic order."}, "notes": ["The moments are spins alone, and a site's is that within a sphere whose radius is about 0.4 of its atom's shortest bond.", "The values with spin–orbit coupling rest on a further run, with no atom moved and the spins started along c. All the others leave it out.", "Nearly all the compounds of Am from which the hull is built are copies of like elements' compounds, so a missing competing phase is likelier than usual.", "A partly filled 5f shell has several states in r²SCAN, and a calculation can end in one that is up to 0.1 eV per atom above the lowest, with another gap and another ranking of the magnetic orders. In our tests against measurement, r²SCAN bound trivalent americium too weakly, by about 0.8 eV for each Am atom, and tetravalent by 0.4. So it can make americium divalent where it really isn't.", "The moments on americium are the spins alone, without the orbital moment. In trivalent americium, the usual kind, the orbital moment cancels the spin, so americium may really have no moment.", "r²SCAN puts the filled 5f levels of americium too high and the empty ones too low, so the real gap may be much wider than r²SCAN's, as it was by 1.5 to 2 eV in our tests of three dioxides.", "With spin–orbit coupling a gap in r²SCAN is usually too narrow, so it needn't be nearer the real one than the gap without."], "caution": "Some of these results are doubtful; see the notes after them.", "values": {"magnetic_order": "ferromagnetic", "kind_of_order_is_decided_in_this_method": false, "net_moment_μB_per_formula_unit": 6.0, "magnetisation_T": 0.35, "site_moments_μB": {"Am": 5.48}, "with_spin_orbit": {"sizes_of_spin_moments_μB": {"Am": 5.29}, "net_spin_moment_μB_per_formula_unit": 5.83}, "without_it_on_the_same_k_points": {"sizes_of_spin_moments_μB": {"Am": 5.48}, "net_spin_moment_μB_per_formula_unit": 6.0}, "list_of_orders": [{"order": "parallel spins", "energy_meV_per_magnetic_atom": 0}, {"order": "spins opposed in none of the Am–Am pairs at 4.21 Å, none at 6.99 Å and all at 7.16 Å", "energy_meV_per_magnetic_atom": 0.2}, {"order": "spins opposed in all of the Am–Am pairs at 4.21 Å, half at 6.99 Å and half at 7.16 Å", "energy_meV_per_magnetic_atom": 0.2}, {"order": "spins opposed in none of the Am–Am pairs at 4.21 Å, all at 6.99 Å and all at 7.16 Å", "energy_meV_per_magnetic_atom": 0.4}]}, "structure": {"cell": {"a": 8.821, "b": 5.922, "c": 16.823, "beta": 114.52}, "sites": [["Am", "4e", 0.1369, 0.2347, 0.0973], ["I", "4e", 0.069, 0.1841, 0.3495], ["I", "4e", 0.3587, 0.6396, 0.5217], ["I", "4e", 0.4162, 0.5961, 0.7999], ["O", "4e", 0.0641, 0.0545, 0.7051], ["O", "4e", 0.0968, 0.6102, 0.67], ["O", "4e", 0.0906, 0.0809, 0.4565], ["O", "4e", 0.1326, 0.5886, 0.4892], ["O", "4e", 0.3318, 0.5952, 0.8817], ["O", "4e", 0.3449, 0.1818, 0.2553], ["O", "4e", 0.3621, 0.0909, 0.948], ["O", "4e", 0.3687, 0.4931, 0.1323], ["O", "4e", 0.4019, 0.0255, 0.1197]], "relaxed_in": "r²SCAN", "starting_structure": "a measured one from the Crystallography Open Database"}, "ground_state": {"method": "r²SCAN", "program": "dft", "energy_above_hull_meV_per_atom": 0}, "notes_on_the_results": {"notes": ["By their coarse meshes of k-points, the list's energies can be several meV off.", "The lowest orders that were compared lie within 1 meV per magnetic atom of each other, so in this method the crystal would order only below about 10 K, if at all, unless other pairs of spins couple more strongly.", "Another structure of this formula is level with the crystal within the error of a rough estimate, and it wasn't calculated. The estimate rests on a structure that a learned potential relaxed, and DFT didn't.", "The magnetic order is undecided, since the lowest states are too close to rank with confidence. One of them has opposed spins and no net moment, and the values are for another.", "This is the lowest state found from 12 collinear starts. The list's distances and energies, per Am, are from rougher runs with fewer k-points, on the structure relaxed from parallel spins. The gap depends on the order: in r²SCAN and on the same k-points, another state, with opposed spins and no net moment, has a gap that is 0.06 eV wider. The list leaves out further states, from +0.4 up.", "The ground state's band edges weren't searched for again with spin–orbit coupling, so its gap with that may be too wide."]}}